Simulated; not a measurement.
{"formula": "CuSO4", "space_group": "P-1", "property": "Bader charges", "method": {"name": "r²SCAN+U (U = 3 eV on Cu), with Bader's analysis of the density", "program": "our DFT code", "known_error": "In our tests on over 100 crystals, our DFT code's and VASP's mean charges of an element differed by 0.01 e in the median, and by about 0.3 e at most, in perchlorates, where our DFT code's match a calculation with all the electrons."}, "notes": ["A Bader charge is not an oxidation state: in a salt it's usually smaller, and in an alloy it also counts how the atoms share the space.", "Our own script averages the atoms' charges, and gives any maximum of the density on a bond between two like atoms of a non-metal or metalloid to those atoms.", "The remaining notes are on the crystal's structure and ground state.", "In our tests on ten oxides and oxychlorides of divalent Cu, the gap in r²SCAN with a U missed measured ones by 0.4 eV on average, and was from 1.0 too narrow to 0.4 too wide.", "r²SCAN+U can choose the wrong magnetic order, or give one to a crystal that really has none."], "structure": {"cell": {"a": 4.64, "b": 4.785, "c": 7.426, "alpha": 69.74, "beta": 84.9, "gamma": 74.58}, "sites": [["Cu", "1a", 0, 0, 0], ["Cu", "1h", 0.5, 0.5, 0.5], ["S", "2i", 0.0874, 0.3398, 0.267], ["O", "2i", 0.1591, 0.0478, 0.2224], ["O", "2i", 0.1936, 0.5734, 0.1057], ["O", "2i", 0.2385, 0.5529, 0.7111], ["O", "2i", 0.2462, 0.273, 0.4464]], "relaxed_in": "r²SCAN+U (U = 3 eV on Cu)", "starting_structure": "a calculated one from the Alexandria database"}, "values": {"mean_charges_e": {"Cu": 1.34, "S": 4.09, "O": -1.36}, "mean_basin_volumes_Å3": {"Cu": 12.0, "S": 3.4, "O": 14.6}}, "ground_state": {"method": "r²SCAN+U", "program": "our DFT code", "energy_above_hull_meV_per_atom": 25, "magnetic_order": "antiferromagnetic"}, "notes_on_the_results": {"notes": ["The remaining notes are on the crystal's structure and ground state.", "The crystal lies 25 meV per atom above another structure of this formula, a measured one (COD 9009830) in space group Pnma."]}, "run_times": {"this_property": ["Our DFT code, r²SCAN+U single point with Bader charges (24 atoms, 160 k-points, spin-polarised): 57 s on 16 vCPUs (AMD EPYC)."]}}